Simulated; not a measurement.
{"formula": "ScMn2", "space_group": "Fd-3m", "property": "relaxed structure and formation energy", "method": {"name": "r²SCAN", "program": "dft", "known_error": "On magnetic metals in our tests, it missed measured formation enthalpies by 0.08 eV per atom and volumes by 2% on average. Its competing phases and elements may have used any of our builds. Put on one zero, their energies agreed within 0.13 meV per atom in nine of ten, but about one magnetic run in fifty ended in another state."}, "notes": ["A learned potential took the relaxation's first steps, and DFT finished it. No distortion of lower symmetry was looked for, except any that an order of spins or orbitals brings, so the crystal may be unstable against one.", "The hull is built from a list of measured and predicted phases of these elements, in the same method. Most of those were relaxed by a learned potential and then loosely by DFT, which in a few left the potential's cell as it was.", "In our tests the cohesive energies of 22 transition metals missed by 0.4 eV per atom on average, and a compound carries its elements' errors in proportion.", "The states at the Fermi level are averaged over about 0.1 eV.", "r²SCAN can give a metal moments that are too large, or that the real one lacks, and can choose the wrong order.", "r²SCAN's large moments on Mn made several metals' volumes over 5% too large in our tests."], "caution": "Some of these results are doubtful; see the notes after them.", "values": {"formation_energy_eV_per_atom": -0.138, "energy_above_hull_meV_per_atom": 0, "cohesive_energy_eV_per_atom": 3.63, "band_gap_eV": 0.0, "states_at_fermi_level_per_eV_per_atom": 0.65, "unenhanced_sommerfeld_coefficient_mJ_per_K2_per_mol_of_atoms": 1.54, "density_g_per_cm3": 4.94, "volume_Å3_per_atom": 17.34, "magnetic_order": "antiferromagnetic", "kind_of_order_is_decided_in_this_method": true, "net_moment_μB_per_formula_unit": 0.0, "dimensions_of_bonding": 3, "is_polar": false, "nearest_neighbours_Å": {"Mn–Mn": 2.64, "Sc–Mn": 3.1}, "neighbours": {"Sc": "12 Mn at 3.10 Å and 4 Sc at 3.23 Å", "Mn": "6 Mn at 2.64 Å and 6 Sc at 3.10 Å [icosahedron]"}, "lowest_mixture_of_other_formulas": [{"formula": "Sc6Mn23", "space_group": "Fm-3m", "share_of_atoms": 0.841, "formation_energy_eV_per_atom": -0.098, "structure_is_by_analogy": true}, {"formula": "Sc", "share_of_atoms": 0.159}], "energy_above_that_mixture_meV_per_atom": -55}, "structure": {"origin_choice": 2, "cell": {"a": 7.466}, "sites": [["Sc", "8a", 0.125, 0.125, 0.125], ["Mn", "16d", 0.5, 0.5, 0.5]], "relaxed_in": "r²SCAN", "before_relaxation": {"source": "a calculated one from the Open Quantum Materials Database", "space_group": "Fd-3m", "origin_choice": 2, "cell": {"a": 6.916}, "sites": [["Sc", "8a", 0.125, 0.125, 0.125], ["Mn", "16d", 0.5, 0.5, 0.5]]}}, "notes_on_the_results": {"notes": ["The formation energy is relative to hcp Sc (ferromagnetic in r²SCAN, unlike the real metal; the moments lower that metal by about 40 meV per Sc atom) and antiferromagnetic δ-Mn (lower in r²SCAN than its usual form).", "Another structure of this formula, one from the Materials Project in space group P6_3/mmc, lies 20 meV per atom above the crystal.", "In its magnetic order, a distortion shifts atoms by up to 0.08 Å, which is averaged out in the structure that is given."]}, "run_times": {"relaxation_and_ground_state": ["The learned potential PET-OMat, first guess at the structure, which DFT may not use (6 atoms): 12 s on 4 vCPUs (Intel Xeon).", "r²SCAN single point, 11 runs (6 atoms, spin-polarised): from 13 s (7×7×7 k-mesh, light settings) to 87 s (8×8×8 k-mesh, light settings) on 4 vCPUs (Intel Xeon), summing to 6.2 min.", "r²SCAN relaxation, 2 runs (6 atoms, spin-polarised): 11 s (7×7×7 k-mesh, 5 steps) and 20 s (8×8×8 k-mesh, 6 steps) on 4 vCPUs (Intel Xeon).", "r²SCAN relaxation, 7 runs (spin-polarised): from 7 s (6 atoms, 432 k-points, 2 steps) to 46 s (12 atoms, 216 k-points, 9 steps) on 16 vCPUs, summing to 2.1 min.", "r²SCAN single point, 24 runs: from 6 s (6 atoms, 7×7×7 k-mesh, light settings) to 47 s (12 atoms, 256 k-points, spin-polarised, light settings) on 4 vCPUs (Intel Xeon), summing to 10 min.", "r²SCAN single point (12 atoms, 490 k-points, spin-polarised): 12 s on 16 vCPUs (AMD EPYC).", "r²SCAN single point with band energies (12 atoms, 490 k-points, bands at 123 k-points, spin-polarised): 58 s on 16 vCPUs (Intel Xeon).", "Together these used 2.0 vCPU-hours."]}}